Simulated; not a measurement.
{"formula": "CaGd4O7", "space_group": "P-1", "property": "electric field gradients and quadrupole couplings", "method": {"name": "r²SCAN", "program": "dft", "known_error": "In our tests on 74 crystals, none a known magnet or with a U, 83 quadrupole couplings lay typically 10% from the measured ones, but small ones can be far off, and in four salts with nearly degenerate d orbitals Fe's Mössbauer splittings were mostly 1.6 to 3 times too large."}, "notes": ["The gradients are for atoms at rest. Vzz is the tensor's principal value of largest size. A coupling is the size of eQVzz/h, for the isotope's tabulated quadrupole moment Q (Stone, IAEA, INDC(NDS)-0833, 2021). A site's number counts its element's sites in the structure's order.", "Spin–orbit coupling is left out, which can move the gradients at and beside Gd. In our tests it moved some heavy elements' by next to nothing, and Bi's in Bi₂Se₃ by over half.", "The gradients are those of the magnetic state, whose order, uneven filling of the orbitals or slight distortion can give a site a gradient or an asymmetry that the structure's symmetry forbids. Where it makes a site's atoms differ, the largest is given. An NQR line leaves out the hyperfine field of that order, which would split it.", "The remaining notes are on the crystal's structure and ground state.", "The gap in r²SCAN is typically 20 to 30% too narrow, by our tests.", "r²SCAN can choose the wrong magnetic order, or give one to a crystal that really has none."], "caution": "Some of these results are doubtful; see the notes after them.", "structure": {"cell": {"a": 7.196, "b": 9.155, "c": 11.588, "alpha": 72.28, "beta": 80.93, "gamma": 89.94}, "sites": [["Ca", "2i", 0.1108, 0.3251, 0.0625], ["Ca", "2i", 0.2894, 0.068, 0.3404], ["Gd", "2i", 0.0195, 0.7168, 0.4281], ["Gd", "2i", 0.0924, 0.8681, 0.1245], ["Gd", "2i", 0.1875, 0.504, 0.7394], ["Gd", "2i", 0.2109, 0.9357, 0.6552], ["Gd", "2i", 0.3086, 0.4917, 0.2628], ["Gd", "2i", 0.3905, 0.6738, 0.9382], ["Gd", "2i", 0.4055, 0.1326, 0.8735], ["Gd", "2i", 0.4835, 0.2844, 0.571], ["O", "2i", 0.0268, 0.4744, 0.3858], ["O", "2i", 0.0496, 0.9735, 0.2837], ["O", "2i", 0.1075, 0.5863, 0.101], ["O", "2i", 0.1271, 0.1164, 0.9984], ["O", "2i", 0.1771, 0.7107, 0.8104], ["O", "2i", 0.194, 0.2641, 0.73], ["O", "2i", 0.2474, 0.8178, 0.5074], ["O", "2i", 0.2509, 0.1795, 0.4972], ["O", "2i", 0.3088, 0.7356, 0.2727], ["O", "2i", 0.3344, 0.2919, 0.1873], ["O", "2i", 0.3775, 0.8814, 0.9992], ["O", "2i", 0.4061, 0.4203, 0.9021], ["O", "2i", 0.4408, 0.0237, 0.7175], ["O", "2i", 0.4689, 0.5253, 0.6148]], "relaxed_in": "r²SCAN", "starting_structure": "a calculated one from the Materials Project"}, "values": {"sites": {"Ca1": {"Vzz_1e21_V_per_m2": 3.71, "asymmetry": 0.16, "isotope": "43Ca", "quadrupole_coupling_size_MHz": 3.66, "highest_NQR_line_MHz": 0.783}, "Ca2": {"Vzz_1e21_V_per_m2": -1.0, "asymmetry": 0.38, "isotope": "43Ca", "quadrupole_coupling_size_MHz": 0.991, "highest_NQR_line_MHz": 0.209}, "Gd1": {"Vzz_1e21_V_per_m2": -8.42, "asymmetry": 0.39, "isotope": "155Gd", "quadrupole_coupling_size_MHz": 258, "highest_NQR_line_MHz": 132}, "Gd2": {"Vzz_1e21_V_per_m2": 9.29, "asymmetry": 0.7, "isotope": "155Gd", "quadrupole_coupling_size_MHz": 285, "highest_NQR_line_MHz": 154}, "Gd3": {"Vzz_1e21_V_per_m2": 24.5, "asymmetry": 0.88, "isotope": "155Gd", "quadrupole_coupling_size_MHz": 751, "highest_NQR_line_MHz": 421}, "Gd4": {"Vzz_1e21_V_per_m2": 10.5, "asymmetry": 0.69, "isotope": "155Gd", "quadrupole_coupling_size_MHz": 321, "highest_NQR_line_MHz": 173}, "Gd5": {"Vzz_1e21_V_per_m2": 24.0, "asymmetry": 0.85, "isotope": "155Gd", "quadrupole_coupling_size_MHz": 738, "highest_NQR_line_MHz": 411}, "Gd6": {"Vzz_1e21_V_per_m2": 20.7, "asymmetry": 0.19, "isotope": "155Gd", "quadrupole_coupling_size_MHz": 636, "highest_NQR_line_MHz": 320}, "Gd7": {"Vzz_1e21_V_per_m2": 14.1, "asymmetry": 0.52, "isotope": "155Gd", "quadrupole_coupling_size_MHz": 433, "highest_NQR_line_MHz": 226}, "Gd8": {"Vzz_1e21_V_per_m2": -6.57, "asymmetry": 0.59, "isotope": "155Gd", "quadrupole_coupling_size_MHz": 202, "highest_NQR_line_MHz": 107}, "O1": {"Vzz_1e21_V_per_m2": -0.86, "asymmetry": 0.62, "Vzz_axis": "at 55° to its shortest bond (to Gd)", "isotope": "17O", "quadrupole_coupling_size_MHz": 0.532, "highest_NQR_line_MHz": 0.15}, "O2": {"Vzz_1e21_V_per_m2": -2.18, "asymmetry": 0.41, "Vzz_axis": "along a", "isotope": "17O", "quadrupole_coupling_size_MHz": 1.35, "highest_NQR_line_MHz": 0.393}, "O3": {"Vzz_1e21_V_per_m2": -1.14, "asymmetry": 0.44, "Vzz_axis": "at 45° to its shortest bond (to Gd)", "isotope": "17O", "quadrupole_coupling_size_MHz": 0.707, "highest_NQR_line_MHz": 0.205}, "O4": {"Vzz_1e21_V_per_m2": -0.4, "asymmetry": 0.74, "Vzz_axis": "at 27° to its shortest bond (to Ca)", "isotope": "17O", "quadrupole_coupling_size_MHz": 0.245, "highest_NQR_line_MHz": 0.068}, "O5": {"Vzz_1e21_V_per_m2": 0.75, "asymmetry": 0.39, "Vzz_axis": "at 49° to its shortest bond (to Gd)", "isotope": "17O", "quadrupole_coupling_size_MHz": 0.462, "highest_NQR_line_MHz": 0.135}, "O6": {"Vzz_1e21_V_per_m2": -3.41, "asymmetry": 0.28, "Vzz_axis": "along b (towards a neighbouring Gd)", "isotope": "17O", "quadrupole_coupling_size_MHz": 2.11, "highest_NQR_line_MHz": 0.623}, "O7": {"Vzz_1e21_V_per_m2": -1.14, "asymmetry": 0.24, "Vzz_axis": "at 24° to its shortest bond (to Gd)", "isotope": "17O", "quadrupole_coupling_size_MHz": 0.708, "highest_NQR_line_MHz": 0.21}, "O8": {"Vzz_1e21_V_per_m2": -1.09, "asymmetry": 0.28, "Vzz_axis": "at 31° to its shortest bond (to Ca)", "isotope": "17O", "quadrupole_coupling_size_MHz": 0.675, "highest_NQR_line_MHz": 0.2}, "O9": {"Vzz_1e21_V_per_m2": -3.19, "asymmetry": 0.26, "Vzz_axis": "along b (towards a neighbouring Gd)", "isotope": "17O", "quadrupole_coupling_size_MHz": 1.97, "highest_NQR_line_MHz": 0.584}, "O10": {"Vzz_1e21_V_per_m2": 0.83, "asymmetry": 0.65, "Vzz_axis": "at 56° to its shortest bond (to Gd)", "isotope": "17O", "quadrupole_coupling_size_MHz": 0.515, "highest_NQR_line_MHz": 0.144}, "O11": {"Vzz_1e21_V_per_m2": -0.8, "asymmetry": 0.13, "Vzz_axis": "towards a neighbouring Gd", "isotope": "17O", "quadrupole_coupling_size_MHz": 0.496, "highest_NQR_line_MHz": 0.148}, "O12": {"Vzz_1e21_V_per_m2": -1.32, "asymmetry": 0.38, "Vzz_axis": "at 67° to its shortest bond (to Gd)", "isotope": "17O", "quadrupole_coupling_size_MHz": 0.818, "highest_NQR_line_MHz": 0.239}, "O13": {"Vzz_1e21_V_per_m2": -2.3, "asymmetry": 0.59, "Vzz_axis": "at 38° to its shortest bond (to Gd)", "isotope": "17O", "quadrupole_coupling_size_MHz": 1.43, "highest_NQR_line_MHz": 0.403}, "O14": {"Vzz_1e21_V_per_m2": -0.74, "asymmetry": 0.33, "Vzz_axis": "at 56° to its shortest bond (to Gd)", "isotope": "17O", "quadrupole_coupling_size_MHz": 0.459, "highest_NQR_line_MHz": 0.135}}}, "ground_state": {"method": "r²SCAN", "program": "dft", "energy_above_hull_meV_per_atom": 38, "magnetic_order": "ferrimagnetic", "kind_of_order_is_decided_in_this_method": false}, "notes_on_the_results": {"notes": ["By Löwdin's projections, O13's p orbital along the axis of Vzz holds 1.68 electrons, and the two across it 1.65 each on average; O6's p orbital along the axis of Vzz holds 1.70 electrons, and the two across it 1.64 each on average; O9's p orbital along the axis of Vzz holds 1.70 electrons, and the two across it 1.65 each on average. These counts move charge from anions to cations, so they compare only between sites with like neighbours, and to about 0.03 electron. In our tests an imbalance of under 0.2 electron followed the gradient poorly.", "The gradient at Gd1, Gd2, Gd3, Gd4, Gd5, Gd6, Gd7 and Gd8 is less sure than the known error says: in our tests on three metals, Gd's was 0.4 to 1.6 times the measured one.", "Where the asymmetry is near 1, Vzz's sign and axis say little.", "The remaining notes are on the crystal's structure and ground state.", "The magnetic order is undecided, since the lowest states are too close to rank with confidence."]}, "run_times": {"this_property": ["r²SCAN single point with electric field gradients (48 atoms, 60 k-points, spin-polarised): 10 min on 16 vCPUs (AMD EPYC).", "r²SCAN single point (48 atoms, 60 k-points, spin-polarised): 11 min on 16 vCPUs (AMD EPYC).", "Together these used 5.7 vCPU-hours."]}}